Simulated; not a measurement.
{"material": "amorphous Sr₀.₆Hf₀.₄O₁.₄ on SiGe", "family": "amorphous insulators on silicon, germanium and other cubic channels", "design": {"channel": "SiGe", "host": "Sr", "guest": "Hf", "share": 0.4, "nitrogen": 0}, "what": "one cell of amorphous Sr₀.₆Hf₀.₄O₁.₄", "formula": "Hf17Sr25O59", "method": "Quenched from the melt with the learned potential PET-MAD, which also gave the vibrations, and relaxed with its cell in r²SCAN (our DFT code). The gap with vibrations is from one snapshot, so its difference from the gap at rest is noisy. A gap is at Γ. It passes over one filled level for every 20 anions, and up to as many empty ones that are spread over fewer than ten atoms. The optical permittivity is from r²SCAN in VASP.", "check_against_measurements": {"summary": "This method failed its check, against internal photoemission from one group on 12 channels and photoemission from seven groups on silicon. Between channels, a change in the insulator's conduction edge over the channel's valence edge was 0.68 eV off (root mean square), where 0.5 was allowed and predicting no change gives 0.70. A change of insulator was 0.69 eV off for electrons, against 0.64, and 0.87 for holes, against 0.92. Without silica, both were about twice as far off as predicting no change. Against internal photoemission, the conduction edges of insulators other than silica lay 0.5 eV too low on silicon, on average, and 0.5 eV too high on germanium. Barriers for holes were 0.7 eV too high on average, and Al₂O₃'s and HfO₂'s on silicon 0.9 to 2.3 eV too high. Nine of the alloy channels weren't compared, SiGe among them. The channel's gap, which the barrier for electrons subtracts, is unchecked, as are the density, the permittivity and the bonds.", "properties": {}}, "caveats": ["By our own rule, a cell is partly crystallised if its cations' strongest Bragg peak is over half a perfect crystal's. Glassy ones have 0.15 to 0.4 of it, and some lie between.", "The hybrid's gaps of these glasses can miss those of real films by about 2 eV either way. Silica's is 9.9 eV against a measured 8.9 (Afanas'ev and Stesmans, 2000)."], "quench_ps": 13.8, "partly_crystallised": false, "density_g_cm3": 5.954, "optical_permittivity_zz": 3.348, "gap_ev": {"r2scan": 3.602, "hse06": 4.581, "dielectric_dependent_pbe0": 5.744, "dielectric_dependent_pbe0_with_vibrations": 5.566}, "cations": {"Hf": {"anions_around": 5.353, "median_bond_angstrom": 2.048}, "Sr": {"anions_around": 5.92, "median_bond_angstrom": 2.548}}, "largest_force_left_ev_angstrom": 0.051, "structure_from_learned_potential": {"lattice_angstrom": [[12.012, 0.0, 0.0], [0.0, 12.012, 0.0], [0.0, 0.0, 12.012]], "sites_fractional": [["Hf", 0.6337, 0.6857, 0.4667], ["Sr", 0.3434, 0.1931, 0.639], ["Sr", 0.4544, 0.5359, 0.2334], ["O", 0.4618, 0.8443, 0.7956], ["Sr", 0.9278, 0.2617, 0.8381], ["O", 0.1453, 0.5662, 0.0573], ["O", 0.6032, 0.1847, 0.0017], ["Sr", 0.6967, 0.2837, 0.1744], ["O", 0.6917, 0.8, 0.5638], ["Sr", 0.2897, 0.7514, 0.7479], ["O", 0.9135, 0.0298, 0.9861], ["Hf", 0.9724, 0.1525, 0.0877], ["O", 0.0634, 0.2531, 0.0044], ["O", 0.9535, 0.2062, 0.4708], ["O", 0.1774, 0.0588, 0.6684], ["Sr", 0.2903, 0.4964, 0.9138], ["O", 0.5638, 0.1865, 0.2856], ["Sr", 0.5847, 0.2676, 0.7998], ["Hf", 0.0617, 0.1629, 0.6073], ["Hf", 0.965, 0.6008, 0.4235], ["Sr", 0.9542, 0.889, 0.2053], ["Sr", 0.0084, 0.4302, 0.1041], ["O", 0.4962, 0.3252, 0.6334], ["O", 0.4864, 0.8639, 0.1604], ["O", 0.9315, 0.4944, 0.2864], ["O", 0.5827, 0.6806, 0.3033], ["O", 0.9576, 0.0003, 0.377], ["Sr", 0.4128, 0.1964, 0.046], ["Hf", 0.5169, 0.982, 0.8613], ["O", 0.4792, 0.7688, 0.4863], ["Sr", 0.7947, 0.5143, 0.6217], ["Sr", 0.5465, 0.3076, 0.4455], ["Hf", 0.9914, 0.7336, 0.7342], ["O", 0.3435, 0.1152, 0.2099], ["Sr", 0.7683, 0.1073, 0.3772], ["O", 0.8198, 0.6686, 0.7831], ["Hf", 0.0538, 0.1344, 0.3395], ["Hf", 0.4497, 0.8033, 0.321], ["O", 0.3427, 0.9279, 0.3542], ["Hf", 0.1155, 0.712, 0.9785], ["O", 0.9605, 0.651, 0.5891], ["O", 0.753, 0.3212, 0.379], ["Hf", 0.2168, 0.4045, 0.4172], ["O", 0.2561, 0.78, 0.9402], ["O", 0.1019, 0.3132, 0.3359], ["O", 0.9032, 0.4519, 0.7899], ["O", 0.0843, 0.2832, 0.7083], ["Sr", 0.4195, 0.4973, 0.6106], ["Sr", 0.7927, 0.8161, 0.9359], ["O", 0.9457, 0.0999, 0.7068], ["O", 0.3739, 0.4187, 0.3731], ["O", 0.1623, 0.121, 0.4612], ["Sr", 0.6054, 0.7125, 0.7428], ["Sr", 0.7575, 0.6097, 0.2014], ["Sr", 0.5535, 0.9554, 0.572], ["O", 0.1075, 0.8031, 0.1176], ["O", 0.1136, 0.6292, 0.8074], ["Sr", 0.4504, 0.7569, 0.9932], ["Hf", 0.7944, 0.0128, 0.7117], ["O", 0.8331, 0.2377, 0.0301], ["O", 0.9422, 0.4431, 0.5097], ["O", 0.4914, 0.0887, 0.7433], ["O", 0.0807, 0.0618, 0.1861], ["O", 0.1369, 0.5488, 0.4174], ["O", 0.7951, 0.6378, 0.4216], ["O", 0.6442, 0.6425, 0.9405], ["O", 0.6181, 0.4622, 0.126], ["Sr", 0.0772, 0.4724, 0.6666], ["O", 0.7409, 0.0339, 0.5616], ["Hf", 0.4492, 0.0732, 0.3259], ["Hf", 0.5559, 0.4915, 0.9765], ["O", 0.4493, 0.3679, 0.9309], ["Hf", 0.8041, 0.5413, 0.889], ["O", 0.4234, 0.571, 0.0397], ["Hf", 0.7401, 0.0997, 0.9885], ["O", 0.9932, 0.7962, 0.8981], ["O", 0.6061, 0.5654, 0.5718], ["O", 0.6751, 0.9198, 0.7857], ["Sr", 0.2706, 0.9472, 0.13], ["O", 0.751, 0.0564, 0.1674], ["O", 0.4424, 0.1214, 0.4812], ["Sr", 0.8756, 0.8478, 0.5014], ["O", 0.3438, 0.6978, 0.2628], ["O", 0.7649, 0.8102, 0.1565], ["O", 0.8991, 0.8806, 0.7085], ["O", 0.8735, 0.5613, 0.0341], ["Sr", 0.1591, 0.6602, 0.245], ["O", 0.6779, 0.4356, 0.8636], ["O", 0.6407, 0.9509, 0.9998], ["Hf", 0.9153, 0.3465, 0.3778], ["O", 0.1161, 0.8229, 0.6676], ["O", 0.9267, 0.2258, 0.241], ["Hf", 0.6477, 0.9221, 0.1703], ["O", 0.4049, 0.5941, 0.7808], ["O", 0.3951, 0.0113, 0.9693], ["O", 0.5845, 0.9517, 0.3332], ["Sr", 0.1965, 0.9311, 0.5054], ["O", 0.7531, 0.137, 0.8231], ["O", 0.2414, 0.3836, 0.5737], ["Sr", 0.0678, 0.9764, 0.8167], ["O", 0.0027, 0.7455, 0.3539]]}, "structure_after_r2scan": {"lattice_angstrom": [[11.628, 0.115, -0.02], [0.115, 12.463, -0.009], [-0.02, -0.009, 11.873]], "sites_fractional": [["Hf", 0.6267, 0.6829, 0.4696], ["Sr", 0.3391, 0.1873, 0.6348], ["Sr", 0.4494, 0.5469, 0.2306], ["O", 0.4569, 0.8494, 0.7937], ["Sr", 0.9346, 0.257, 0.8431], ["O", 0.1355, 0.5779, 0.0637], ["O", 0.6051, 0.1924, 0.0113], ["Sr", 0.6898, 0.3028, 0.1675], ["O", 0.7009, 0.7949, 0.5518], ["Sr", 0.2967, 0.7409, 0.74], ["O", 0.9288, 0.0438, 0.986], ["Hf", 0.9857, 0.1587, 0.0917], ["O", 0.0763, 0.262, 0.0114], ["O", 0.9553, 0.1975, 0.4722], ["O", 0.1854, 0.0569, 0.6722], ["Sr", 0.2651, 0.4998, 0.9212], ["O", 0.5756, 0.1797, 0.2821], ["Sr", 0.5931, 0.2625, 0.8081], ["Hf", 0.0636, 0.1588, 0.6107], ["Hf", 0.9438, 0.589, 0.4296], ["Sr", 0.9532, 0.8989, 0.2095], ["Sr", 0.0103, 0.4324, 0.1074], ["O", 0.5681, 0.3329, 0.6222], ["O", 0.4834, 0.8622, 0.1537], ["O", 0.9227, 0.4802, 0.2857], ["O", 0.5805, 0.6892, 0.3022], ["O", 0.0092, 0.9894, 0.3963], ["Sr", 0.4012, 0.2039, 0.0381], ["Hf", 0.5121, 0.9841, 0.8573], ["O", 0.4735, 0.783, 0.4875], ["Sr", 0.7405, 0.4447, 0.6041], ["Sr", 0.5329, 0.3062, 0.4305], ["Hf", 0.9938, 0.7317, 0.7335], ["O", 0.3454, 0.1222, 0.2055], ["Sr", 0.7627, 0.1141, 0.3739], ["O", 0.8291, 0.6708, 0.7899], ["Hf", 0.07, 0.1359, 0.3464], ["Hf", 0.4462, 0.809, 0.3196], ["O", 0.3411, 0.9389, 0.3448], ["Hf", 0.1162, 0.722, 0.9848], ["O", 0.9644, 0.654, 0.5861], ["O", 0.7481, 0.3204, 0.3857], ["Hf", 0.2187, 0.4071, 0.4217], ["O", 0.2508, 0.7937, 0.9313], ["O", 0.1053, 0.3121, 0.3446], ["O", 0.8915, 0.4385, 0.7839], ["O", 0.0905, 0.2809, 0.7026], ["Sr", 0.4407, 0.4722, 0.6685], ["Sr", 0.7895, 0.8152, 0.9327], ["O", 0.9512, 0.0974, 0.7165], ["O", 0.3665, 0.4137, 0.3478], ["O", 0.1828, 0.1372, 0.4715], ["Sr", 0.614, 0.7192, 0.7398], ["Sr", 0.754, 0.6125, 0.1916], ["Sr", 0.5604, 0.9525, 0.5672], ["O", 0.1087, 0.8084, 0.1244], ["O", 0.1174, 0.6283, 0.8081], ["Sr", 0.4457, 0.7528, 0.9883], ["Hf", 0.7995, 0.0116, 0.7139], ["O", 0.8359, 0.2376, 0.038], ["O", 0.9346, 0.4347, 0.5143], ["O", 0.4919, 0.0939, 0.7422], ["O", 0.0907, 0.0646, 0.1892], ["O", 0.128, 0.5423, 0.418], ["O", 0.7701, 0.5957, 0.4269], ["O", 0.6434, 0.6466, 0.9413], ["O", 0.6052, 0.4698, 0.108], ["Sr", 0.0641, 0.4694, 0.668], ["O", 0.7541, 0.0256, 0.5579], ["Hf", 0.4529, 0.0747, 0.3219], ["Hf", 0.535, 0.5072, 0.9543], ["O", 0.4349, 0.3771, 0.9057], ["Hf", 0.7972, 0.5396, 0.8781], ["O", 0.402, 0.5737, 0.0423], ["Hf", 0.7446, 0.1017, 0.999], ["O", 0.9923, 0.7971, 0.9012], ["O", 0.5845, 0.5814, 0.5879], ["O", 0.6724, 0.9207, 0.7769], ["Sr", 0.2716, 0.9549, 0.128], ["O", 0.7652, 0.0407, 0.1695], ["O", 0.4489, 0.1247, 0.4783], ["Sr", 0.8905, 0.8505, 0.5039], ["O", 0.3356, 0.7059, 0.273], ["O", 0.7651, 0.8087, 0.1472], ["O", 0.9026, 0.8807, 0.7134], ["O", 0.8638, 0.5404, 0.0282], ["Sr", 0.1465, 0.663, 0.2549], ["O", 0.6572, 0.4533, 0.8345], ["O", 0.6394, 0.9611, 0.9961], ["Hf", 0.9167, 0.3413, 0.3795], ["O", 0.1215, 0.8203, 0.665], ["O", 0.9315, 0.2164, 0.2491], ["Hf", 0.6477, 0.92, 0.1657], ["O", 0.4274, 0.5996, 0.8192], ["O", 0.3879, 0.0239, 0.964], ["O", 0.587, 0.9533, 0.3287], ["Sr", 0.2009, 0.9384, 0.5046], ["O", 0.7526, 0.1295, 0.8305], ["O", 0.266, 0.3911, 0.5795], ["Sr", 0.0821, 0.967, 0.819], ["O", 0.9634, 0.7269, 0.345]]}, "run_times": ["r²SCAN and HSE06 on the channel's crystal in our DFT code (8 atoms): 40 s on 16 vCPUs (AMD EPYC).", "melt, quench and vibrations of the glass with PET-MAD, 6 runs (101 atoms): 1,459 to 1,551 s each on 4 vCPUs (AMD EPYC).", "r²SCAN relaxation of the glass in our DFT code, 6 runs (101 atoms): 190 to 636 s each on 16 vCPUs (AMD EPYC, Intel Xeon).", "levels of the glass in our DFT code, once with HSE06 and twice with dielectric-dependent PBE0, 6 runs (101 atoms): 449 to 887 s each on 16 vCPUs (AMD EPYC, Intel Xeon).", "melt and quench of the insulator on the channel with PET-MAD, 10 runs (224 atoms): 531 to 1,020 s each on 16 vCPUs (AMD EPYC, Intel Xeon).", "r²SCAN relaxation of the stack in our DFT code, 10 runs (224 atoms): 263 to 1,300 s each on 16 vCPUs (AMD EPYC, Intel Xeon)."]}